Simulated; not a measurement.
{"formula": "YFeGa5", "space_group": "P4/mmm", "property": "electric field gradients and quadrupole couplings", "method": {"name": "r²SCAN", "program": "dft", "known_error": "In our tests on 74 crystals, none a known magnet or with a U, 83 quadrupole couplings lay typically 10% from the measured ones, but small ones can be far off, and in four salts with nearly degenerate d orbitals Fe's Mössbauer splittings were mostly 1.6 to 3 times too large."}, "notes": ["The gradients are for atoms at rest. Vzz is the tensor's principal value of largest size. A coupling is the size of eQVzz/h, for the isotope's tabulated quadrupole moment Q (Stone, IAEA, INDC(NDS)-0833, 2021). A site's number counts its element's sites in the structure's order.", "The gradients are those of the magnetic state, whose order, uneven filling of the orbitals or slight distortion can give a site a gradient or an asymmetry that the structure's symmetry forbids. Where it makes a site's atoms differ, the largest is given. An NQR line leaves out the hyperfine field of that order, which would split it.", "The remaining notes are on the crystal's structure and ground state.", "r²SCAN puts the magnetic metals Cr, Fe and Co too low in energy beside many of their compounds, so one that has been made can seem unstable, most of all where that element is among its competing phases.", "r²SCAN can give a metal moments that are too large, or that the real one lacks, and can choose the wrong order."], "caution": "Some of these results are doubtful; see the notes after them.", "structure": {"cell": {"a": 4.226, "c": 6.84}, "sites": [["Y", "1a", 0, 0, 0], ["Fe", "1b", 0, 0, 0.5], ["Ga", "1c", 0.5, 0.5, 0], ["Ga", "4i", 0, 0.5, 0.3106]], "relaxed_in": "r²SCAN", "starting_structure": "a calculated one from the Alexandria database"}, "values": {"sites": {"Y": {"Vzz_1e21_V_per_m2": -1.06, "asymmetry": 0.0}, "Fe": {"Vzz_1e21_V_per_m2": 1.44, "asymmetry": 0.0}, "Ga1": {"Vzz_1e21_V_per_m2": 6.91, "asymmetry": 0.0, "Vzz_axis": "along c", "isotope": "69Ga", "quadrupole_coupling_size_MHz": 28.6, "highest_NQR_line_MHz": 14.3}, "Ga2": {"Vzz_1e21_V_per_m2": 12.3, "asymmetry": 0.47, "Vzz_axis": "at right angles to c", "isotope": "69Ga", "quadrupole_coupling_size_MHz": 50.8, "highest_NQR_line_MHz": 26.3}}}, "ground_state": {"method": "r²SCAN", "program": "dft", "energy_above_hull_meV_per_atom": 8, "magnetic_order": "antiferromagnetic"}, "notes_on_the_results": {"notes": ["By Löwdin's projections, Ga1's p orbital along the axis of Vzz holds 0.58 electrons, and the two across it 0.72 each on average; Ga2's p orbital along the axis of Vzz holds 0.54 electrons, and the two across it 0.78 each on average. These counts move charge from anions to cations, so they compare only between sites with like neighbours, and to about 0.03 electron. In our tests such counts followed large changes of a gradient, but not always those of about 10%.", "At Y and Fe, a coarser mesh of k-points may change the gradient by up to a quarter, or by 0.04 × 10²¹ V/m² where it is small."]}, "run_times": {"this_property": ["r²SCAN single point with electric field gradients, 2 runs (14 atoms, spin-polarised): 34 s (392 k-points) and 64 s (864 k-points) on 16 vCPUs (AMD EPYC).", "r²SCAN single point (14 atoms, 392 k-points, spin-polarised): 35 s on 16 vCPUs (AMD EPYC).", "Together these used 35 vCPU-minutes."]}}